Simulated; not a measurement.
{"formula": "BaSrSi", "space_group": "Pnma", "property": "lattice thermal conductivity", "of": {"temperature_K": 300}, "method": {"name": "the phonons' Boltzmann equation with three-phonon, four-phonon and isotope scattering, and wave-like tunnelling between branches, on forces from r²SCAN", "program": "The DFT code, phono3py 4.13 and FourPhonon 1.3, with our own scripts for the force constants", "known_error": "In our test of r²SCAN near 300 K on 44 crystals that are bonded in three dimensions, it lay typically 13% above single crystals' measured values and 50% above polycrystals', and one in ten was off by a factor of 2."}, "notes": ["Ba and Sr are ordered here on sites with like surroundings, over which a real sample may mix them at random. The conductivity is the ordered model's. Scattering by disorder is left out, so the disordered alloy's may be several times lower, above all where it mixes unlike masses.", "The conductivity is a mean over directions, for the perfect lattice as it is at 0 K, whether or not that survives to this temperature.", "The force constants were fitted to the forces in 118 randomly displaced supercells, without the long-range forces of Born charges, for which the crystal's gap in r²SCAN is too narrow.", "The strongest bonds set the cubic forces' share, which says little of a loosely held atom.", "The carriers' medians are weighted by the heat that each mode carries, and that of the free path needn't be the product of the other two. These medians follow whichever modes still carry the heat, so more scattering can raise them.", "Branches are counted from the lowest at each wavevector.", "The phonons' mesh has 637 wavevectors, and a listed mode's share of the heat is that of all its equivalent wavevectors together. The modes nearest Γ also stand for the longer waves that the mesh misses, so their shares, and those of the lowest frequencies, depend on the mesh.", "Tunnelling between branches is in the conductivity, and is left out of the shares of the heat and of the medians.", "Wavevectors q are in the reciprocal axes of the conventional cell."], "caution": "The crystal's structure or ground state is in some doubt; see the notes after the results.", "values": {"conductivity_W_per_m_K": 1.2, "conductivity_by_axis_W_per_m_K": {"a": 1.1, "b": 1.3, "c": 1.3}, "isotopically_pure_conductivity_W_per_m_K": 1.2, "conductivity_in_100_nm_grains_W_per_m_K": 0.96, "conductivity_by_axis_within_one_100_nm_grain_W_per_m_K": {"a": 0.87, "b": 1.1, "c": 0.96}, "frequency_below_which_heat_is_carried_in_100_nm_grains_cm-1": {"50%": 41, "90%": 121}, "percent_of_heat_by_the_lowest_three_branches_in_100_nm_grains": 50, "lattice_thermal_diffusivity_mm2_per_s": 1.1, "isochoric_heat_capacity_MJ_per_m3_K": 1.11, "heat_carriers": {"median_free_path_nm": 18, "median_speed_km_per_s": 1.6, "median_lifetime_ps": 11, "percent_of_heat_capacity_that_carries_half_the_heat": 1.4}, "frequency_below_which_heat_is_carried_cm-1": {"50%": 33, "90%": 113}, "percent_of_heat_by_frequency_cm-1": {"0 to 20": 24, "20 to 40": 36, "40 to 60": 13, "60 to 80": 7, "80 to 100": 7, "100 to 120": 5, "120 to 140": 1, "140 to 160": 0, "160 to 180": 1, "180 to 200": 3, "over 200": 2}, "percent_of_heat_by_branch": {"1": 20, "2": 17, "3": 24, "4": 3, "5": 2, "6": 2, "7 to 36": 32}, "modes_that_carry_the_most_heat": [{"branch": 3, "at": "q = (0, 0, 1/7)", "equivalent_wavevectors": 2, "frequency_cm-1": 17, "speed_km_per_s": 3.4, "lifetime_ps": 61, "percent_of_heat": 3.3}, {"branch": 3, "at": "q = (0, 1/13, 0)", "equivalent_wavevectors": 2, "frequency_cm-1": 17, "speed_km_per_s": 3.4, "lifetime_ps": 55, "percent_of_heat": 2.9}, {"branch": 3, "at": "q = (1/7, 1/13, 1/7)", "equivalent_wavevectors": 8, "frequency_cm-1": 31, "speed_km_per_s": 3.2, "lifetime_ps": 18, "percent_of_heat": 2.8}, {"branch": 3, "at": "q = (1/7, 0, 1/7)", "equivalent_wavevectors": 4, "frequency_cm-1": 26, "speed_km_per_s": 3.3, "lifetime_ps": 26, "percent_of_heat": 2.4}, {"branch": 3, "at": "q = (1/7, 0, 0)", "equivalent_wavevectors": 2, "frequency_cm-1": 18, "speed_km_per_s": 3.2, "lifetime_ps": 38, "percent_of_heat": 2.2}, {"branch": 3, "at": "q = (1/7, 1/13, 0)", "equivalent_wavevectors": 4, "frequency_cm-1": 26, "speed_km_per_s": 3.4, "lifetime_ps": 20, "percent_of_heat": 1.9}, {"branch": 3, "at": "q = (0, 1/13, 1/7)", "equivalent_wavevectors": 4, "frequency_cm-1": 25, "speed_km_per_s": 3.3, "lifetime_ps": 22, "percent_of_heat": 1.9}, {"branch": 1, "at": "q = (0, 1/13, 1/7)", "equivalent_wavevectors": 4, "frequency_cm-1": 13, "speed_km_per_s": 1.8, "lifetime_ps": 65, "percent_of_heat": 1.7}], "heat_capacity_weighted_anharmonic_linewidth_percent_of_frequency": 2.2, "cubic_forces_at_classical_thermal_displacements_percent_of_harmonic": 19, "four_phonon_percent_of_heat_carrying_phonons_scattering": 14, "tunnelling_percent_of_conductivity": 8}, "structure": {"cell": {"a": 8.598, "b": 5.25, "c": 9.614}, "sites": [["Ba", "4c", 0.0259, 0.25, 0.1754], ["Sr", "4c", 0.1447, 0.25, 0.579], ["Si", "4c", 0.2671, 0.25, 0.8971]], "relaxed_in": "r²SCAN", "starting_structure": "a calculated one from the Alexandria database"}, "ground_state": {"method": "r²SCAN", "program": "dft", "energy_above_hull_meV_per_atom": 0, "magnetic_order": "none"}, "notes_on_the_results": {"notes": ["The conductivity would be 17% higher without four-phonon scattering, and unchanged in the relaxation-time approximation.", "Our own correction for the longest sound waves, which phono3py's mesh samples poorly, gives 11% of the conductivity.", "The grains' walls are taken to scatter every phonon. The conductivity in grains includes 0.10 W/(m K) of tunnelling, which was calculated again with the walls' scattering added to the modes' widths. The values by axis within one grain include tunnelling.", "Tunnelling isn't calculated again for the mean values without four-phonon scattering and with one isotope of each element, but is held at 0.10 W/(m K).", "By the fitted force constants, the lowest optical mode at Γ is 45 cm⁻¹, moving the atoms mostly along c, with 89% of its kinetic energy on Ba; and the lowest mode of the waves that double the cell, at q = (0, 0, 1/2), is 32 cm⁻¹, moving the atoms mostly along b, with 74% of its kinetic energy on Ba and 20% on Sr. Under 40 cm⁻¹ the fit can be off by tens of cm⁻¹, and can hide a weak instability. A mode can be low because its atoms are heavy, so these shares needn't show which atom is held most loosely.", "A separate calculation of its harmonic spectrum, by frozen waves, found no imaginary mode at its own wavevectors.", "The remaining notes are on the crystal's structure and ground state.", "Learned potentials relaxed some other structures of this formula and put them higher, and DFT didn't calculate them, so one may still be lower.", "In r²SCAN, a gap as narrow as this crystal's is often half the real one, or less."]}, "run_times": {"this_property": ["Drawing of randomly displaced supercells: 1 s on 4 vCPUs (AMD EPYC).", "r²SCAN single point, 122 runs: from 12 s (36 atoms, 15 k-points) to 69 s (60 atoms, 32 k-points) on 16 vCPUs (AMD EPYC), summing to 60 min.", "phono3py and FourPhonon, phonon Boltzmann transport with three-phonon scattering and randomly sampled four-phonon processes, after a fit of force constants to given forces (12 atoms, 637 three-phonon q-points): 2.4 min on 16 vCPUs (AMD EPYC).", "Together these used 17 vCPU-hours."]}}